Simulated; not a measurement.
{"formula": "EuRh2Ga8", "space_group": "Pbam", "property": "relaxed structure and formation energy", "method": {"name": "r²SCAN", "program": "dft", "known_error": "On alloys and other crystals with few anions or none in our tests, it missed measured formation enthalpies by 0.05 eV per atom and volumes by 1.5% on average. Its competing phases and elements may have used any of our builds. Put on one zero, their energies agreed within 0.13 meV per atom in nine of ten, but about one magnetic run in fifty ended in another state."}, "notes": ["A learned potential took the relaxation's first steps, and DFT finished it. No distortion of lower symmetry was looked for, except any that an order of spins or orbitals brings, so the crystal may be unstable against one.", "The hull is built from a list of measured and predicted phases of these elements, in the same method. Most of those were relaxed by a learned potential and then loosely by DFT, which in a few left the potential's cell as it was.", "In our tests the cohesive energies of 22 transition metals missed by 0.4 eV per atom on average, and a compound carries its elements' errors in proportion.", "The states at the Fermi level are averaged over about 0.1 eV.", "A label such as Rh1 counts that element's sites, in the structure's order.", "Our list of phases has no other structure of this formula, so none was compared.", "r²SCAN puts Eu's filled 4f levels too high, which narrows the gap of a compound of divalent Eu or closes it, and its volume can be 5% too small.", "r²SCAN can choose the wrong magnetic order in a metal."], "structure": {"cell": {"a": 12.533, "b": 14.666, "c": 4.112}, "sites": [["Eu", "4g", 0.1538, 0.1804, 0], ["Rh", "4g", 0.0348, 0.5973, 0], ["Rh", "4g", 0.1556, 0.9049, 0], ["Ga", "2a", 0, 0, 0], ["Ga", "2d", 0, 0.5, 0.5], ["Ga", "4g", 0.1037, 0.7475, 0], ["Ga", "4g", 0.1586, 0.4571, 0], ["Ga", "4h", 0.0229, 0.867, 0.5], ["Ga", "4h", 0.049, 0.3144, 0.5], ["Ga", "4h", 0.1678, 0.6234, 0.5], ["Ga", "4h", 0.1703, 0.0136, 0.5], ["Ga", "4h", 0.2426, 0.8219, 0.5]], "relaxed_in": "r²SCAN", "before_relaxation": {"source": "a calculated one from the Materials Project", "space_group": "Pbam", "cell": {"a": 12.739, "b": 14.713, "c": 4.167}, "sites": [["Eu", "4g", 0.1577, 0.1812, 0], ["Rh", "4g", 0.0354, 0.5965, 0], ["Rh", "4g", 0.1554, 0.9052, 0], ["Ga", "2a", 0, 0, 0], ["Ga", "2d", 0, 0.5, 0.5], ["Ga", "4g", 0.0986, 0.7487, 0], ["Ga", "4g", 0.1596, 0.457, 0], ["Ga", "4h", 0.0214, 0.8673, 0.5], ["Ga", "4h", 0.0501, 0.3154, 0.5], ["Ga", "4h", 0.1657, 0.6232, 0.5], ["Ga", "4h", 0.1697, 0.0131, 0.5], ["Ga", "4h", 0.241, 0.8238, 0.5]]}}, "values": {"formation_energy_eV_per_atom": -0.554, "energy_above_hull_meV_per_atom": 0, "cohesive_energy_eV_per_atom": 3.81, "band_gap_eV": 0.0, "states_at_fermi_level_per_eV_per_atom": 0.19, "unenhanced_sommerfeld_coefficient_mJ_per_K2_per_mol_of_atoms": 0.44, "density_g_per_cm3": 8.05, "volume_Å3_per_atom": 17.18, "magnetic_order": "antiferromagnetic", "kind_of_order_is_decided_in_this_method": true, "net_moment_μB_per_formula_unit": 0.0, "dimensions_of_bonding": 3, "is_polar": false, "nearest_neighbours_Å": {"Rh–Ga": 2.37, "Ga–Ga": 2.59, "Eu–Ga": 3.1}, "neighbours": {"Eu": "13 Ga at 3.10 to 3.40 Å", "Rh1": "9 Ga at 2.37 to 2.67 Å and 1 Rh at 2.98 Å", "Rh2": "9 Ga at 2.40 to 2.70 Å", "Ga1 and Ga3": "2 Rh at 2.37 to 2.40 Å (174 to 180° apart), 8 Ga at 2.85 to 2.97 Å and 2 Eu at 3.19 to 3.40 Å [cuboctahedron]", "Ga2": "4 Rh at 2.54 Å and 8 Ga (2 at 2.77, 2 at 2.79 and 4 at 2.93 Å)", "Ga4": "3 Rh (1 at 2.45, 1 at 2.55 and 1 at 2.58 Å) and 10 Ga at 2.93 to 3.24 Å", "Ga5": "2 Rh at 2.70 Å, 8 Ga at 2.81 to 2.99 Å and 2 Eu at 3.10 Å [distorted cuboctahedron]", "Ga6, Ga7, Ga8 and Ga9": "8 Ga at 2.59 to 3.24 Å, 2 Rh at 2.61 to 2.67 Å and 2 Eu at 3.13 to 3.20 Å"}, "lowest_mixture_of_other_formulas": [{"formula": "EuRhGa6", "space_group": "P4/mmm", "share_of_atoms": 0.727, "formation_energy_eV_per_atom": -0.535, "structure_is_from": "OQMD"}, {"formula": "RhGa2", "space_group": "Pnma", "share_of_atoms": 0.273, "formation_energy_eV_per_atom": -0.578, "structure_is_from": "OQMD"}], "energy_above_that_mixture_meV_per_atom": -7}, "notes_on_the_results": {"notes": ["The formation energy is relative to distorted bcc Eu (antiferromagnetic in r²SCAN), fcc Rh and α-Ga.", "The relaxed crystal is itself among the listed phases, one from the Materials Project, and the Materials Project or the COD lists a sample in its space group."]}, "run_times": {"relaxation_and_ground_state": ["The learned potential PET-OMat, first guess at the structure, which DFT may not use (44 atoms): 9 s on 4 vCPUs (AMD EPYC).", "r²SCAN single point, 18 runs (spin-polarised): from 26 s (44 atoms, 12 k-points) to 6.0 min (88 atoms, 45 k-points, light settings) on 16 vCPUs, summing to 41 min.", "r²SCAN relaxation (44 atoms, 60 k-points, spin-polarised, 6 steps): 2.4 min on 16 vCPUs (Intel Xeon).", "r²SCAN single point with band energies (44 atoms, 120 k-points, bands at 84 k-points, spin-polarised): 4.0 min on 16 vCPUs (AMD EPYC).", "Together these used 13 vCPU-hours."]}}